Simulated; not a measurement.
{"material": "amorphous Ti₀.₇Sm₀.₃O₁.₈₅ on 4H-SiC", "family": "amorphous insulators on GaN and silicon carbide", "design": {"channel": "4H-SiC", "host": "Ti", "guest": "Sm", "share": 0.3, "nitrogen": 0}, "what": "band alignment of amorphous Ti₀.₇Sm₀.₃O₁.₈₅ on 4H-SiC(0001)", "method": "The line-up is the mean of 10 stacks in r²SCAN, and the insulator's edges are the median of 6 vibrating cells in dielectric-dependent PBE0. All were quenched with the learned potential PET-MAD. The channel's edges are HSE06's, with spin–orbit coupling. The code is our DFT code, but for the channel's lattice and spin–orbit shift and the permittivity, which are VASP's. The interfaces are abrupt, with no interlayer. A stack has a gap if r²SCAN gives it over 0.3 eV at its one k-point. The others are averaged in, and the barriers are unsound if they are the majority. VASP is version 6.6.1, in our patched build r9 for the channel, and our patched build r10 for the permittivity. Stacks and cells of the glass are tested by their structures, with limits of our own, and those that fail are left out of the means. A stack fails if no chain of bonds leads through its insulator, if it holds a molecule of N₂, or if it partly crystallised. A cell of the glass fails for either of the last two reasons, and also counts as partly crystallised if neighbouring cations' bond-order vectors q₆ overlap by over 0.5 on average. One with a bond between two anions is also run in r²SCAN on 2×2×2 k-points, and fails unless it has a gap of at least 0.5 eV there. Any that fail several tests are counted under only one. The method's own check against measurements was made without these tests. In 1 of the 6 cells of the glass that count, the relaxation stopped with a force of over 0.1 eV/Å left. The largest is 0.23 eV/Å. In 5 of the 6 cells of the glass that count, the conduction edge passes over a different number of empty levels in the snapshot than at rest, so its shift with the vibrations is partly a change of level. PET-MAD gives forces in two ways, as the gradient of its energy and by a quicker direct prediction, which needn't agree with it. The glass alone was quenched with the gradient. The stacks, and the glasses in the method's own check against measurements, were quenched with the direct forces. On average, the middles of the stacks' films are 93% as dense as the glass. The optical permittivity is from r²SCAN in VASP.", "check_against_measurements": {"summary": "Barriers for holes were compared with 18 photoemission values from three groups, mostly of simple oxides on GaN. A change of insulator within one group's values was 0.63 eV off, against 1.03 eV for predicting no change, but among the metal oxides alone it was hardly better than predicting no change. Barriers for electrons failed the same check (1.6 eV off, no better than no change), and oxynitrides, the interface's own dipole and the other properties are unchecked.", "properties": {"barrier for holes": {"bar": "missed, with an error in a change of 0.63 eV, where 0.5 was allowed and predicting no change gives 1.03", "least_change_taken_as_resolved": "0.65 eV"}}, "failed": {"barrier for electrons": "an error in a change of 1.63 eV, against a bar of 0.50 and 1.60 for predicting no change"}}, "known_limit": "Against 12 measured cases on GaN and SiC, ten of this method's conduction edges were within about 0.8 eV, as often high as low. MgO's was about 3 eV too low, and that of an oxide of Al and Ti 1.5 eV too high. So a change in the barrier for electrons between insulators was no better than predicting none. Where our DFT code holds a lanthanide's 4f shell in the core, it uses pslibrary's PAW files with an added f projector. That projector was set by agreement with VASP, so a repeat in VASP isn't wholly independent.", "caveats": ["The learned potential treated Sm as Y. DFT has Sm with its 4f shell in the core, so the edges leave out any 4f levels.", "By our own rule, a cell is partly crystallised if its cations' strongest Bragg peak is over half a perfect crystal's. Glassy ones have 0.15 to 0.4 of it, and some lie between.", "The hybrid's gaps of these glasses can miss those of real films by about 2 eV either way. Silica's is 9.9 eV against a measured 8.9 (Afanas'ev and Stesmans, 2000), and MgO's barriers on GaN are 2.3 eV for holes and 0.1 for electrons, against a measured 1.2 and 2.8 (Supardan and colleagues, 2019)."], "percent_of_stacks_with_a_gap": 100.0, "channel_gap_ev": 3.137, "values": {"electron_barrier_ev": -0.184, "hole_barrier_ev": 2.14, "insulator_gap_ev": 5.092, "density_g_cm3": 4.548, "optical_permittivity": 4.349}, "standard_errors_of_sampling": {"electron_barrier_ev": 0.094, "hole_barrier_ev": 0.084, "insulator_gap_ev": 0.082, "density_g_cm3": 0.044, "optical_permittivity": 0.053}, "tests_of_the_structures": {"stacks": {"calculated": 10, "passed": 10}, "cells_of_the_glass": {"calculated": 6, "passed": 6}}, "definitions": "The barrier for holes is the channel's valence edge less the insulator's, and that for electrons is the insulator's conduction edge less the channel's. By our own rule, the glass's valence edge passes over one filled level for every 20 anions, which in oxides usually puts it 0.2 to 0.7 eV under the highest, and with nitrogen can put it further. Its conduction edge passes over up to as many empty levels that are spread over fewer than ten atoms.", "run_times": ["r²SCAN and HSE06 on the channel's crystal in our DFT code (8 atoms): 8 s on 16 vCPUs (Intel Xeon).", "melt and quench of the insulator on the channel with PET-MAD, 10 runs (274 atoms): 869 to 2,784 s each on 16 vCPUs (AMD EPYC, Intel Xeon).", "r²SCAN relaxation of the stack in our DFT code, 10 runs (370 atoms): 229 to 608 s each on 16 vCPUs (Intel Xeon).", "melt, quench and vibrations of the glass with PET-MAD, on its energy's gradient, 6 runs (97 atoms): 3,347 to 3,597 s each on 4 vCPUs (AMD EPYC).", "r²SCAN relaxation of the glass in our DFT code, 6 runs (97 atoms): 158 to 494 s each on 16 vCPUs (AMD EPYC).", "levels of the glass in our DFT code, once with HSE06 and twice with dielectric-dependent PBE0, 6 runs (97 atoms): 223 to 810 s each on 16 vCPUs (AMD EPYC, Intel Xeon)."]}